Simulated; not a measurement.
{"formula": "YCu9In2", "space_group": "R-3m", "property": "plasma frequency and Fermi velocity", "method": {"name": "r²SCAN", "program": "The DFT code and BoltzTraP2 26.3.1", "known_error": "In our tests on 28 metals, its plasma frequencies missed the measured ones by 13% in the median and were mostly too high, most of all in the magnets Fe and FeSn, at 1.7 and 2.6 times the measured."}, "notes": ["BoltzTraP2 interpolated the bands from 826 irreducible k-points. The sums over the Fermi surface are at 300 K, without spin–orbit coupling. The plasma frequency is Drude's, unscreened. All electrons are taken to have one mean free path λ, which isn't calculated. Correlations that make electrons heavier are left out."], "caution": "The crystal's structure or ground state is in some doubt; see the notes after the results.", "values": {"plasma_frequency_eV": 4.72, "rms_fermi_velocity_1e5_m_per_s": 5.56, "resistivity_times_mean_free_path_1e-16_ohm_m2": 13.5, "lowest_plasma_frequency_eV": 4.45, "highest_plasma_frequency_eV": 5.22, "resistivity_times_mean_free_path_along_best_axis_1e-16_ohm_m2": 11.2, "resistivity_times_mean_free_path_along_worst_axis_1e-16_ohm_m2": 15.0}, "structure": {"cell": {"a": 5.002, "c": 24.034}, "sites": [["Y", "3a", 0, 0, 0], ["Cu", "3b", 0, 0, 0.5], ["Cu", "6c", 0, 0, 0.3337], ["Cu", "18h", 0.1651, 0.8349, 0.2494], ["In", "6c", 0, 0, 0.1408]], "relaxed_in": "r²SCAN", "starting_structure": "a calculated one from the Alexandria database"}, "ground_state": {"method": "r²SCAN", "program": "dft", "energy_above_hull_meV_per_atom": 16, "magnetic_order": "none"}, "notes_on_the_results": {"notes": ["The plasma frequency is 4.45 eV in the ab plane and 5.22 along c, with a root mean square of 4.72. On their own k-mesh, these sums have 0.40 states per eV and atom at the Fermi level.", "The resistivity times λ is 15.0 × 10⁻¹⁶ Ω m² in the ab plane and 11.2 along c, with a harmonic mean of 13.5.", "The remaining notes are on the crystal's structure and ground state.", "Another structure of this formula, one built by analogy with a form of GdCu₉In₂, in space group P4/mbm, lies 10 meV per atom below the crystal."]}, "run_times": {"this_property": ["r²SCAN single point with band energies (12 atoms, 256 k-points, bands at 58 k-points): 25 s on 4 vCPUs (AMD EPYC).", "r²SCAN single point with band energies, 7 runs (12 atoms, 256 k-points): from 14 s (bands at 132 k-points) to 28 s (bands at 320 k-points) on 16 vCPUs (AMD EPYC), summing to 2.5 min.", "BoltzTraP2, band interpolation and Boltzmann transport, 4 runs (12 atoms, 7 bands): from 6 s (58 irreducible k-points) to 11 s (826 irreducible k-points) on 4 vCPUs (Intel Xeon), summing to 33 s.", "Together these used 43 vCPU-minutes."]}}